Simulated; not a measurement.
{"formula": "Ac(HSO4)3", "space_group": "P6_3", "property": "electric field gradients and quadrupole couplings", "method": {"name": "r²SCAN", "program": "dft", "known_error": "In our tests on 74 crystals, 83 quadrupole couplings of various elements lay typically 10% from the measured ones, and within 25% four times in five, though small ones can be far off."}, "notes": ["The gradients are for atoms at rest. Vzz is the tensor's principal value of largest size. A coupling is the size of eQVzz/h, for the isotope's tabulated quadrupole moment Q (Stone, IAEA, INDC(NDS)-0833, 2021). A site's number counts its element's sites in the structure's order.", "We haven't compared a gradient at Ac with measurement, so the known error doesn't cover it.", "Our tests had no ²H. Where water or a CH₃, NH₃ or NH₄ group turns, a measured coupling is an average, and can be far smaller.", "The values leave out spin–orbit coupling.", "The remaining notes are on the crystal's structure and ground state.", "The gap in r²SCAN is typically 20 to 30% too narrow, by our tests."], "caution": "Some of these results are doubtful; see the notes after them.", "values": {"sites": {"Ac": {"Vzz_1e21_V_per_m2": 5.08, "asymmetry": 0.0}, "H": {"Vzz_1e21_V_per_m2": 3.46, "asymmetry": 0.14, "isotope": "2H", "quadrupole_coupling_size_MHz": 0.239, "highest_NQR_line_MHz": 0.188}, "S": {"Vzz_1e21_V_per_m2": 4.65, "asymmetry": 0.16, "isotope": "33S", "quadrupole_coupling_size_MHz": 7.8, "highest_NQR_line_MHz": 3.91}, "O1": {"Vzz_1e21_V_per_m2": -15.4, "asymmetry": 0.99, "isotope": "17O", "quadrupole_coupling_size_MHz": 9.52, "highest_NQR_line_MHz": 2.52}, "O2": {"Vzz_1e21_V_per_m2": 13.4, "asymmetry": 0.22, "Vzz_axis": "at right angles to c (towards a neighbouring S)", "isotope": "17O", "quadrupole_coupling_size_MHz": 8.3, "highest_NQR_line_MHz": 2.47}, "O3": {"Vzz_1e21_V_per_m2": 13.5, "asymmetry": 0.31, "Vzz_axis": "towards a neighbouring S", "isotope": "17O", "quadrupole_coupling_size_MHz": 8.38, "highest_NQR_line_MHz": 2.47}, "O4": {"Vzz_1e21_V_per_m2": 13.4, "asymmetry": 0.15, "Vzz_axis": "towards a neighbouring S", "isotope": "17O", "quadrupole_coupling_size_MHz": 8.32, "highest_NQR_line_MHz": 2.48}}}, "structure": {"cell": {"a": 9.636, "c": 6.027}, "sites": [["Ac", "2b", "1/3", "2/3", 0.0018], ["H", "6c", 0.0787, 0.2468, 0.1352], ["S", "6c", 0.0938, 0.7026, 0.5045], ["O", "6c", 0.0064, 0.803, 0.523], ["O", "6c", 0.0266, 0.4661, 0.0012], ["O", "6c", 0.1815, 0.76, 0.2948], ["O", "6c", 0.2018, 0.7457, 0.6928]], "relaxed_in": "r²SCAN", "starting_structure": "a guess, made by putting other elements into another crystal's structure, and relaxing or resizing it with learned potentials"}, "ground_state": {"method": "r²SCAN", "program": "dft", "energy_above_hull_meV_per_atom": 0, "magnetic_order": "none"}, "notes_on_the_results": {"notes": ["By Löwdin's projections, O1's p orbital along the axis of Vzz holds 1.89 electrons, and the two across it 1.53 each on average; O3's p orbital along the axis of Vzz holds 1.44 electrons, and the two across it 1.78 each on average; O4's p orbital along the axis of Vzz holds 1.44 electrons, and the two across it 1.77 each on average. These counts move charge from anions to cations, so they compare only between sites with like neighbours, and to about 0.03 electron. In our tests such counts followed large changes of a gradient, but not always those of about 10%.", "Where the asymmetry is near 1, Vzz's sign and axis say little."]}, "run_times": {"this_property": ["r²SCAN single point with electric field gradients (38 atoms, 96 k-points): 16 s on 16 vCPUs (Intel Xeon).", "r²SCAN single point (38 atoms, 96 k-points): 29 s on 16 vCPUs (Intel Xeon).", "Together these used 12 vCPU-minutes."]}}